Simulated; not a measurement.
{"formula": "ZrTa2N", "space_group": "P4/nmm", "property": "phonon spectrum", "method": {"name": "harmonic phonons by finite displacements in r²SCAN", "program": "The DFT code for the forces and phonopy 4.13 for the interpolation, with our own scripts for the force constants and sums", "known_error": "In our tests on crystals that r²SCAN makes metals without moments, the entropy at 298 K was typically 2% from the measured one and at worst 13% too low (13 crystals), the highest optical frequency at Γ, without any longitudinal shift, typically 4% and at worst 14% (14), and the zone's boundary wasn't tested."}, "notes": ["The force constants are from frozen waves at 10 distinct wavevectors, on a superlattice that is at least 13 Å across.", "The electrons are smeared by 0.15 eV, which weakens any anomaly that comes from the Fermi surface.", "The sums over the modes are given whether or not the crystal survives to each temperature, and leave out anharmonicity, thermal expansion and the electrons' part.", "The k-points can move a metal's low modes far: in our tests a denser mesh raised one by half in one metal, and made a large imaginary one real in another.", "An instability that the Fermi surface causes between the calculated wavevectors could be missed, as could a weak one to a uniform strain.", "The Debye temperature is that of a Debye spectrum with the same mean frequency, and can lie far from the usual one, which rests on the sound waves.", "The dispersion's lines are in the reciprocal axes of the conventional cell, and run from Γ up to the wave that doubles the primitive cell. A point with * is interpolated, which is least sure for the lowest branches, and can make a real mode imaginary.", "The values leave out spin–orbit coupling."], "values": {"has_imaginary_modes": false, "highest_frequency_cm-1": 560, "optical_frequencies_at_gamma_cm-1": [76, 76, 91, 91, 126, 141, 164, 164, 165, 167, 168, 168, 200, 200, 222, 449, 449, 467, 467, 540, 551], "frequencies_at_zone_boundary_cm-1": {"Z": [37, 37, 44, 44, 74, 79, 120, 120, 134, 134, 153, 156, 177, 186, 186, 196, 196, 222, 449, 449, 468, 468, 540, 546], "X": [82, 82, 117, 117, 132, 132, 136, 136, 156, 156, 161, 161, 167, 167, 181, 181, 227, 227, 467, 467, 484, 484, 549, 549], "R": [83, 83, 116, 116, 133, 133, 141, 141, 151, 151, 164, 164, 165, 165, 178, 178, 227, 227, 466, 466, 484, 484, 549, 549], "M": [96, 96, 108, 108, 127, 127, 159, 159, 161, 161, 179, 179, 192, 192, 198, 198, 223, 223, 436, 436, 443, 443, 558, 558], "A": [99, 99, 106, 106, 123, 123, 156, 156, 161, 161, 177, 177, 195, 195, 200, 200, 222, 222, 438, 438, 443, 443, 556, 556]}, "dispersion_cm-1": {"(ζ, 0, 0)": {"ζ = 0": [0, 0, 0, 76, 76, 91, 91, 126, 141, 164, 164, 165, 167, 168, 168, 200, 200, 222, 449, 449, 467, 467, 540, 551], "ζ = 1/8*": [33, 39, 56, 72, 88, 101, 103, 131, 143, 149, 150, 167, 170, 179, 180, 196, 203, 221, 449, 455, 467, 472, 540, 548], "ζ = 1/4*": [58, 72, 75, 93, 111, 112, 126, 134, 140, 150, 158, 169, 172, 174, 184, 186, 215, 224, 452, 465, 468, 482, 543, 544], "ζ = 3/8*": [66, 98, 102, 103, 111, 130, 135, 146, 149, 160, 163, 165, 167, 170, 170, 187, 222, 228, 460, 467, 478, 487, 546, 548], "ζ = 1/2": [82, 82, 117, 117, 132, 132, 136, 136, 156, 156, 161, 161, 167, 167, 181, 181, 227, 227, 467, 467, 484, 484, 549, 549]}, "(ζ, ζ, 0)": {"ζ = 0": [0, 0, 0, 76, 76, 91, 91, 126, 141, 164, 164, 165, 167, 168, 168, 200, 200, 222, 449, 449, 467, 467, 540, 551], "ζ = 1/8*": [34, 47, 77, 80, 83, 105, 113, 137, 141, 147, 156, 163, 172, 172, 184, 197, 207, 221, 447, 455, 466, 471, 540, 547], "ζ = 1/4": [73, 75, 85, 104, 113, 117, 131, 136, 139, 155, 163, 172, 174, 177, 189, 194, 212, 220, 443, 446, 456, 460, 545, 552], "ζ = 3/8*": [92, 94, 94, 109, 117, 128, 140, 151, 156, 172, 176, 178, 178, 195, 195, 199, 217, 218, 434, 443, 446, 448, 554, 560], "ζ = 1/2": [96, 96, 108, 108, 127, 127, 159, 159, 161, 161, 179, 179, 192, 192, 198, 198, 223, 223, 436, 436, 443, 443, 558, 558]}, "(0, 0, ζ)": {"ζ = 0": [0, 0, 0, 76, 76, 91, 91, 126, 141, 164, 164, 165, 167, 168, 168, 200, 200, 222, 449, 449, 467, 467, 540, 551], "ζ = 1/8*": [10, 10, 20, 71, 71, 96, 96, 120, 143, 157, 157, 163, 170, 174, 174, 199, 199, 222, 449, 449, 468, 468, 540, 551], "ζ = 1/4*": [20, 20, 40, 62, 62, 105, 105, 108, 147, 148, 148, 160, 173, 180, 180, 198, 198, 222, 449, 449, 468, 468, 539, 549], "ζ = 3/8*": [30, 30, 52, 52, 59, 94, 115, 115, 139, 139, 151, 157, 176, 184, 184, 197, 197, 222, 449, 449, 468, 468, 539, 547], "ζ = 1/2": [37, 37, 44, 44, 74, 79, 120, 120, 134, 134, 153, 156, 177, 186, 186, 196, 196, 222, 449, 449, 468, 468, 540, 546]}}, "density_of_states": {"bin_width_cm-1": 40, "percent_of_modes": [1, 5, 17, 19, 24, 9, 0, 0, 0, 0, 1, 15, 1, 8]}, "mean_frequency_cm-1": 233, "mean_frequency_by_element_cm-1": {"Zr": 185, "Ta": 134, "N": 478}, "debye_temperature_of_the_mean_frequency_K": 446, "widest_gap_cm-1": 206, "branch_groups": [{"branches": 18, "range_cm-1": [0, 228], "kinetic_energy_percent": {"Ta": 66, "Zr": 33}}, {"branches": 4, "range_cm-1": [434, 487], "kinetic_energy_percent": {"N": 97}}, {"branches": 2, "range_cm-1": [539, 560], "kinetic_energy_percent": {"N": 97}}], "zero_point_energy_meV_per_atom": 43.3, "vibrational_free_energy_meV_per_atom": {"50 K": 43, "100 K": 40, "200 K": 24, "298 K": -1, "600 K": -119, "1000 K": -333}, "vibrational_entropy_J_per_K_mol_atoms": {"50 K": 2.5, "100 K": 9.1, "200 K": 20.5, "298 K": 28.8, "600 K": 45.0, "1000 K": 57.4}, "isochoric_heat_capacity_J_per_K_mol_atoms": {"50 K": 5.8, "100 K": 13.2, "200 K": 19.4, "298 K": 21.9, "600 K": 24.1, "1000 K": 24.6}, "isochoric_specific_heat_at_298_K_J_per_g_K": 0.187, "mean_on_site_force_constant_N_per_m": {"Zr": 202, "Ta": 213, "N": 193}, "rms_displacement_along_one_axis_at_298_K_Å": {"Zr": 0.06, "Ta": 0.061, "N": 0.066}, "rms_displacement_along_one_axis_at_0_K_Å": {"Zr": 0.033, "Ta": 0.028, "N": 0.052}, "rms_displacement_by_axis_at_298_K_Å": {"Zr": {"c": 0.061, "perpendicular to c": 0.06}, "Ta": {"c": 0.06, "perpendicular to c": 0.061}, "N": {"c": 0.064, "perpendicular to c": 0.067}}}, "structure": {"origin_choice": 2, "cell": {"a": 3.323, "c": 11.156}, "sites": [["Zr", "2c", 0.25, 0.25, 0.0991], ["Ta", "2c", 0.25, 0.25, 0.4263], ["Ta", "2c", 0.25, 0.25, 0.7122], ["N", "2c", 0.25, 0.25, 0.8998]], "relaxed_in": "r²SCAN", "starting_structure": "a calculated one from the Alexandria database"}, "ground_state": {"method": "r²SCAN", "program": "dft", "energy_above_hull_meV_per_atom": 36, "magnetic_order": "none"}, "notes_on_the_results": {"notes": ["The zone's boundary is listed only where a wave doubles the cell. The softest mode there has 97% of its kinetic energy on Ta, and moves the atoms mostly perpendicular to c. Ta moves furthest."]}, "run_times": {"this_property": ["r²SCAN single point (8 atoms, 1,024 k-points): 48 s on 4 vCPUs (Intel Xeon).", "r²SCAN single point, 46 runs: from 31 s (16 atoms, 512 k-points) to 5.0 min (32 atoms, 256 k-points) on 16 vCPUs, summing to 99 min.", "phonopy, phonon spectrum and thermal properties from given force constants (8 atoms): 1 s on 4 vCPUs (AMD EPYC).", "phonopy, phonon density of states from given force constants (8 atoms): 1 s on 4 vCPUs (AMD EPYC).", "phonopy, phonon dispersion from given force constants (8 atoms): 2 s on 4 vCPUs (AMD EPYC).", "Together these used 26 vCPU-hours."]}}